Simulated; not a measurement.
{"formula": "CaVO3", "space_group": "Pnma", "property": "electronic permittivity and Born charges", "method": {"name": "HSE06 perturbation theory, with the ions held, on the structure from r²SCAN+U (U = 1 eV on V), in its magnetic order", "program": "dft", "known_error": "In our tests of HSE06 on 15 magnetic insulators, beside four in which it gave no value or didn't finish, the electronic permittivity was typically 6% from the measured one, and no crystal's mean error was much over 10%, except in two compounds of Eu, whose values were 20 and 51% too high."}, "notes": ["The indices and the reflectance, at normal incidence, hold well below the gap and above the vibrations, and the polarisability is by Clausius and Mossotti's relation. A single permittivity is a mean over directions, and the single index and the reflectance follow from the mean electronic permittivity. The principal indices are listed lowest first, and the birefringence is their spread.", "Tensors have x along a and y in the plane of a and b, and a Born tensor is that of the atom at its site's listed position, with a row for each direction of the field. An element's sites are numbered in the structure's order.", "The structure's stability wasn't tested in HSE06.", "The remaining notes are on the crystal's structure and ground state.", "r²SCAN+U can choose the wrong magnetic order, or give one to a crystal that really has none.", "A U can give moments to a compound with one d electron that really has none, as it does the metal SrVO₃, and VO₂, whose ions really pair."], "caution": "Some of these results are doubtful; see the notes after them.", "values": {"electronic_permittivity": 5.76, "refractive_index": 2.4, "principal_refractive_indices": [2.348, 2.393, 2.46], "birefringence": 0.112, "reflectance_below_the_gap": 0.17, "electronic_polarisability_Å3_per_formula_unit": 7.89, "electronic_permittivity_tensor": [[6.05, 0, 0], [0, 5.52, 0], [0, 0, 5.72]], "born_charges_e": [{"site": "Ca", "mean": 2.47, "tensor": [[2.54, 0, 0.48], [0, 2.42, 0], [-0.17, 0, 2.46]]}, {"site": "V", "mean": 6.5, "tensor": [[7.06, 0.27, 0.33], [0.1, 6.07, -0.51], [1.42, 0.71, 6.38]]}, {"site": "O1", "mean": -2.85, "tensor": [[-1.76, 0, -0.04], [0, -4.97, 0], [0.08, 0, -1.81]]}, {"site": "O2", "mean": -3.06, "tensor": [[-3.92, 0.22, 1.71], [0.15, -1.76, 0.02], [1.88, -0.18, -3.51]]}]}, "structure": {"cell": {"a": 5.304, "b": 7.666, "c": 5.296}, "sites": [["Ca", "4c", 0.036, 0.25, 0.4959], ["V", "4a", 0, 0, 0], ["O", "4c", 0.4849, 0.25, 0.5682], ["O", "8d", 0.2188, 0.5347, 0.7016]], "relaxed_in": "r²SCAN+U (U = 1 eV on V)", "starting_structure": "a calculated one from the Materials Project"}, "ground_state": {"method": "r²SCAN+U", "program": "dft", "energy_above_hull_meV_per_atom": 0, "magnetic_order": "antiferromagnetic"}, "notes_on_the_results": {"notes": ["Where the gap without exact exchange is narrow or closed, as it is here, HSE06's electronic permittivity can be far off."]}, "run_times": {"this_property": ["HSE06 single point (20 atoms, 36 k-points, spin-polarised): 5.1 min on 16 vCPUs (AMD EPYC).", "HSE06 DFPT permittivity and Born charges with their ground state (20 atoms, 36 k-points, spin-polarised): 42 min on 16 vCPUs (AMD EPYC).", "Together these used 13 vCPU-hours."]}}